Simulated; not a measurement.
{"formula": "Ta3Sn", "space_group": "Pm-3n", "property": "core-level shift in X-ray photoemission", "of": {"line": "Ta 4f", "reference": "tantalum, in space group 229"}, "method": {"name": "r²SCAN without spin–orbit coupling, with a core electron lifted to the Fermi level on one atom in a supercell of 32 atoms, and the valence electrons relaxed (ΔSCF). Our own script subtracts the reference crystal's result", "program": "VASP 6.6.1", "known_error": "In our tests on 43 lines of metals it missed the measured shifts by 0.3 eV on average, and Pd's and Pt's in intermetallics were about 0.6 too high."}, "notes": ["A positive shift is a higher binding energy than the reference's. The initial-state part is from the level's depth in the ground state, and the screening part is positive where the hole is screened less well than in the reference. Satellites, vibrations and surfaces are left out.", "The level's depth is from the crystal's own cell, and the screening part from two runs of the supercell with the same settings, with the hole and without. There the hole's atom is a species of its own, and the others may have softer PAW files.", "The reference was calculated at its measured structure."], "values": {"binding_energy_from_the_fermi_level_eV": 22.07, "binding_energy_shift_eV": 0.47, "initial_state_part_eV": 0.46, "screening_part_eV": 0.0, "counted_from": "the Fermi level", "reference_counted_from": "the Fermi level"}, "structure": {"cell": {"a": 5.293}, "sites": [["Ta", "6c", 0.25, 0, 0.5], ["Sn", "2a", 0, 0, 0]], "relaxed_in": "r²SCAN", "starting_structure": "a measured one from the Crystallography Open Database"}, "ground_state": {"method": "r²SCAN", "program": "our DFT code", "energy_above_hull_meV_per_atom": 0, "magnetic_order": "none"}, "run_times": {"this_property": ["VASP, r²SCAN ground state with its core levels, 2 runs: 19 s (1 atom, 23×23×23 k-mesh) and 36 s (8 atoms, 686 k-points) on 16 vCPUs (AMD EPYC).", "VASP, r²SCAN ΔSCF core-level binding energy from a ground state and a core-hole run, 2 runs (4×4×4 k-mesh): 5.0 min (27 atoms) and 6.8 min (32 atoms) on 16 vCPUs (Intel Xeon).", "Together these used 3.4 vCPU-hours.", "Its runs, timed or not, include those on its reference."]}}